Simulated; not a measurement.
{"formula": "PtCu2Zn8", "space_group": "Imm2", "property": "optical response and colour of a metal", "method": {"name": "r²SCAN", "program": "dft", "known_error": "In our tests on 21 metals, its reflectance near 633 nm missed the measured one by 4 percentage points in the median, but by 19 to 28 in copper, TiN and AuAl₂, and in an earlier test by 38 in VN."}, "notes": ["The spectrum is that of independent particles, without local fields or spin–orbit coupling. The free electrons' damping isn't calculated, but taken as 0.1 eV. The transitions between bands are smeared by 0.1 eV, and their lifetimes, which would smooth peaks and dips, are left out.", "A reflectance is a flat surface's at normal incidence, and the colour is that of its mirror reflection in daylight. They and ε are means over polarisations. The film is free-standing and has that mean ε, and the sunlight is AM1.5G. The sphere is far smaller than the wavelength, and a value for a range is a mean over photon energy.", "The lowest plasmon is taken as the first energy at which ε₁ rises through zero with an ε₂ under 2, or under 5 if that zero is sharp. The strongest peak of energy loss can lie far higher. Over 8 eV ε₁ often grazes zero, so the plasmon can be many eV wide, and another zero could have counted. Its energy hasn't been tested against measurement."], "values": {"unscreened_plasma_energy_of_free_electrons_eV": 6.52, "least_unscreened_plasma_energy_over_polarisations_eV": 5.52, "polarisation_of_plasmon_and_onset": "along a", "lowest_plasmon_eV": 13.19, "interband_onset_eV": null, "reflectance_percent": {"450 nm": 63, "550 nm": 63, "633 nm": 63, "650 nm": 64}, "permittivity_at_633_nm": {"ε1": -8.3, "ε2": 18}, "interband_ε2": {"0.5 eV": 140, "0.75 eV": 61, "1 eV": 33, "1.25 eV": 20, "1.5 eV": 17, "2 eV": 18, "3 eV": 14, "5 eV": 4.6}, "plasmonic_quality_−ε1/ε2_at_633_nm": 0.45, "colour_CIELAB": {"L*": 83, "a*": -1, "b*": 0, "C*": 1}, "sunlight_absorbed_by_an_opaque_piece_percent": 26, "daylight_through_a_10_nm_film_percent": 21, "width_of_hyperbolic_range_eV": 0.0, "absorption_of_a_small_sphere_in_water_um2_per_um3": {"400 to 700 nm": 14, "700 to 1350 nm": 3.2}, "mean_interband_ε2_from_800_to_2500_nm": 46}, "structure": {"cell": {"a": 4.099, "b": 12.008, "c": 6.21}, "sites": [["Pt", "2a", 0, 0, 0], ["Cu", "4d", 0, 0.3485, 0.0483], ["Zn", "2a", 0, 0, 0.5729], ["Zn", "2b", 0, 0.5, 0.7864], ["Zn", "4d", 0, 0.1653, 0.281], ["Zn", "4d", 0, 0.1928, 0.7596], ["Zn", "4d", 0, 0.3665, 0.4656]], "relaxed_in": "r²SCAN", "starting_structure": "a calculated one from the Alexandria database"}, "ground_state": {"method": "r²SCAN", "program": "dft", "energy_above_hull_meV_per_atom": 76, "magnetic_order": "none"}, "notes_on_the_results": {"notes": ["The free electrons' plasma energy is 6.52 eV (7.2 along a, 5.5 along b and 6.7 along c). The plasmon is given for light polarised along a, where the crystal conducts best. With the transitions between bands, the lowest plasmon lies at 13.19 eV, where that polarisation's ε₁ rises through zero and ε₂, with the free electrons' part, is 1.2.", "For light polarised along a, the ε₂ of the transitions between bands is already over 1 at 0.3 eV, the lowest energy that is looked at, so no onset is given. A clear window, in which it stays under 1 just above the plasmon, is looked for only where the plasmon lies under 5 eV.", "At 633 nm, depending on the polarisation, it reflects 65% along a, 63% along b and 61% along c, a contrast of 4 points.", "The absorption of a small sphere of it in water has no strong, clear peak between 0.5 and 5 eV, but rises to 114 μm² per μm³ by 5 eV. The sphere's plasmon needs ε₁ near −3.5 and a small ε₂.", "The remaining notes are on the crystal's structure and ground state.", "The crystal's relaxation began in space group C2 with 11 atoms in the primitive cell, and ended within 0.03 Å of the higher symmetry of space group Imm2."]}, "run_times": {"this_property": ["r²SCAN single point with independent-particle optics (11 atoms, 432 k-points, 131 bands, k·p interpolation between the k-points): 4.6 min on 4 vCPUs (Intel Xeon)."]}}